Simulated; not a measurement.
{"film": "Ni2Si", "face": "δ-Ni₂Si(100)", "precursor": "Ni(Me-amd)2", "co_reactants": ["Si3H8"], "abbreviations": {"HMe-amd": "N,N'-dimethylacetamidine, C4H10N2", "Me-amd": "N,N'-dimethylacetamidinate, C4H9N2"}, "about": "A calculated cycle of thermal atomic layer deposition (ALD), in growth on one face of the film itself, so it says nothing of nucleation on another material. Its values are calculated, and use a measurement only where they say so. The precursor and the process may never have been tried, and volatility wasn't calculated. * marks an adsorbed species, (g) a gas and (s) a solid. Formulas show which atoms are joined, and no multiple bonds.", "caveat": "In rev-vdW-DF2's tests of this slab with Cl, CO and an adatom, a finer k-mesh than the energies' moved an energy of adsorption by up to 0.007 eV (0.5%), a wider cell (where the site was the same) by 0.009 eV (0.7%), and more held layers by 0.07 eV (5.0%), where the percentages are of those energies' mean size. The film is taken to be this form of the crystal, though it may grow in another, or be amorphous.", "series": ["Thermal ALD on δ-Ni₂Si(100) with Si3H8, in which the metal's precursor changes", "Thermal ALD on δ-Ni₂Si(100) from Ni(Me-amd)2, in which the co-reactant changes", "Thermal ALD from Ni(Me-amd)2 and Si3H8, in which the film or its face changes"], "conditions": "Ni(Me-amd)2 at 10 Pa for 2 s, then Si3H8 at 100 Pa for 10 s, each followed by 5 s in vacuum.", "method": {"slab": "The slab was cut from the crystal at rev-vdW-DF2's lattice (a = 5.016, b = 3.715, c = 7.040 Å), and is 6.9 Å thick, with its lowest 44% of atoms held and Ni outermost. In rev-vdW-DF2 it had the lowest surface energy, by only 1 to 3%, of 57 endings of 9 low-index faces that aren't polar, each in its smallest cell, at chemical potentials midway between those of the film's equilibria with its two neighbouring solids.", "dft": "Plane-wave PAW DFT in our DFT code. Each adsorbed fragment and each step was calculated alone on a slab about 11 to 14 Å wide. Learned potentials proposed poses and paths, and rev-vdW-DF2 gave the structures and the adsorbates' harmonic vibrations. r²SCAN+rVV10, optB88-vdW and RPBE are single points on those. optB88-vdW is close kin to rev-vdW-DF2, so their agreement shows little. RPBE has no dispersion, and can leave a molecule unbound on those structures, which acts as a false barrier to its landing, so its kinetics means little for bulky precursors.", "network": "The steps were listed by rule: the loss of each ligand, the scissions of small fragments, chosen transfers of H and of ligands, and the ways to volatile products. A step outside that list may be faster. A metal complex or silane that any of our cycles doses is taken only in the pose in which it lands, even where a step makes it on the face. Some have a form that is lower by 0.2 to about 2 eV, so such a step can be far too slow. A larger ligand breaks down only by the one or two routes that a rough search with the learned potential PET-MAD found easiest, and takes H in one order. That choice matters: for one Ru precursor, adding other cycles' carbon fragments cut the growth 7 to 600 times, and the precursor's own deposition thousands of times.", "rates": "Harmonic transition-state theory, on the adsorbates' own modes less a saddle's lowest, with those under 50 cm⁻¹ raised to that, and ideal gases with their full entropy. There's no tunnelling, and equivalent paths count once. Diffusion and a molecule's landing in its adsorbed state are assumed to have no barrier. An atom joins or leaves a solid, with no barrier, as a bare adatom. On a flat face a lone one usually lies well above the solid, so the last ligand may leave more easily at a real step or island. A metal atom can also do so with one of the face's O, as at a kink, and in a further run with one halogen. Either can give etching, which may or may not be real. Where DFT's layers of a compound film's own elements, or of Al or Zn, gather into islands, atoms also pass straight between those and the solids, which can speed etching as well as growth, though a step's values are a lone adatom's. Other atoms first have to leave theirs.", "simulation": "Our own mean-field rate equations, with 15 sites a nm² and nothing fitted to measurements, ran from the clean face for up to 100 cycles. Residues can go on building up for thousands, so even a growth that isn't marked as still changing may later fall, or stop. By-products never return, one with a metal, Si or B but no C or H leaves no faster than its vapour pressure in that functional allows (where it isn't also a reactant, and the calculated solids and 100 Pa of O2 can make it up; RPBE's is often many powers of ten above the others', and can give false etching), and the face keeps its structure. In a cycle, residues stay on top and block the face, and a solid that their chemical potentials favour is only noted. The precursor was also run by itself, on the steps that all its cycles on this face share, and once more with its metal's carbides, nitrides, oxides and phosphides free to grow and one atomic layer of the film within reach. Any carbon of its own can also become graphite, with no barrier, in a third such run, and in no other. In those three its own O, and its N except on a nitride, are crowded as its other fragments are. No other solid has a surface of its own, so the model can miss the growth of an oxide that ends a real window. The cycles ended sooner only where they repeated exactly, or were very slow to integrate. Any others are marked as still changing if their deposit varied by over 5% plus 0.005 atoms a nm² in the last 30, unless they swing. A swing's mean can depend on the time steps. The metal and each calculated compound of the film's two elements can grow, with no barrier to nucleation or to mixing, though a bare metal atom reaches a compound only through its pure solid, and one atomic layer of the earlier film can react in each cycle, or in the whole of a reactant's run by itself. Many windows rest on that depth. Si or B that nothing takes up stays adsorbed, so its dose limits itself by assumption. Bare foreign adatoms that are under 1e-20 a site name no solid, unless the face also holds islands of them, or bare carbon chains.", "crowding": "A fragment's binding weakens as in DFT's layers of it, or of one with the same two or more atoms other than H, and steeply beyond the densest, which a small cell can make too sharp for a large ligand. Any other, and NH3, is raised by the layer's spreading pressure times its van der Waals footprint, and if it's volatile by at most its binding. Any attraction in DFT's layers is left out, unless single atoms gather into islands. A gas with a calculated vapour pressure counts as volatile above 1e-4 Pa, a sharp switch that can itself start or stop the growth. Only this cycle's own layers lend their curves, so another cycle on this face may crowd the same fragment differently. A molecule that may lie on top of the layer takes almost no room, so one that evaporates slowly can pile up past a layer. A metal complex's saddle is raised as its reactants are, and any other by the mean of its two sides. There are no hydrogen bonds between unlike species, so NH3 and H2O are hindered too much. In 5678 of our rev-vdW-DF2 calculations of a fragment or a saddle in a layer of another, made after this rule was chosen, the mean rise was 0.52 eV, and 0.80 eV by this rule, whose mean error was 0.50 eV (77% of the rises' mean size). 40% of those layers were of O, CO, Cl or F, and 75% on pure metals. A full layer can jam, since a step's products need their whole size in it, which can give a false lack of growth. Growth can be very sensitive to those sizes: making one residue 7% smaller cut one cycle's a hundredfold, and giving fragments that differ only in H their own sizes, in place of one, moved some onsets by over 200 K, in several functionals alike. The model also assumes that H crowds only H, that bare metal atoms crowd only each other, that a co-reactant's own O, N, halogen, Si, B, Al or Zn species crowd only each other (but for O beside a halide or oxide precursor), and that all the rest crowd each other. In DFT's layers those groups do crowd each other. The assumption stands in for a real layer's defects and for reactions on top of it, so the groups' amounts can add up to more than a real face holds. One further run has a single group. Where a layer was calculated in two cells, and its lone fragment binds more strongly in the wider one than in the narrower, that gain is left out, as is any smaller repulsion."}, "checks_against_measurements": ["This model missed our pass mark against published processes (70% of each outcome right, and temperatures within 50 K, better than guessing their median and 75% in order). So did an earlier version, whose cases guided its changes. It ran at its own doses, on flat faces, and is fitted to no case, but wasn't built blind to any. Growth counted, self-limited or not, at any temperature that the paper tried, unless one foreign solid stayed favoured. The figures are rev-vdW-DF2's. Its new cases are too few for a pass. Of 6 processes that grew the metal, it grew it in 3, but all of those are just old cases with one more dose. In 6 that grew an oxide or a nitride, it grew no metal, but nothing else either. For 7 precursors, its temperatures of decomposition were a mean 219 K from the published ones (42% of the absolute temperature; +162 K with its sign), or 120 K (23%; +40 K) if their carbon can become graphite, against 85 K for guessing their median. Many of the published ones are only upper bounds, and one is disputed. On the old cases, which are no test of the changes, it grew the metal in 19 of the 24 that did (RPBE in 4, and rev-vdW-DF2 in 2 if every adsorbate crowds every other), and wrongly in 3 of the 11 that didn't. It was off by 78 K (16%; +58 K) in 18 lowest reported temperatures of growth, against 47 K for guessing, and by 267 K (50%; +255 K) in 8 of decomposition, or 126 K (24%; +37 K) with graphite, against 86 K. Temperatures outside 50 to 650 °C count as those ends, and without graphite 9 of the 15 precursors didn't decompose below 650 °C. Most of the processes that grew the metal burn the ligands of Ru, Rh or Ir, and none confirms the model's growth from a chloride, or of a silicide or an aluminide.", "Against the tabulated enthalpies of 26 whole reactions of 12 precursors (halides, carbonyls and RuO₄), for each molecule of precursor, the mean absolute error was 1.57 eV (47% of the mean size) in rev-vdW-DF2, 1.59 (47%) in r²SCAN+rVV10, 1.94 (57%) in optB88-vdW and 1.76 (52%) in RPBE. Every one was too far uphill in every method, so the methods' spread doesn't show this error. VASP repeated three of them in all but RPBE, and was a further 0.05 to 0.36 eV uphill (2% to 13% of the error). In rev-vdW-DF2, 93 differences between them of over 0.3 eV (5.1 on average) were 15% off, and 95% had the right sign. So rev-vdW-DF2 missed our pass mark (0.5 eV and 15%). For 3 that burn two precursors' ligands, the mean absolute error was 5.53 eV (8.9% of the mean size) in rev-vdW-DF2, 4.46 (7.1%) in r²SCAN+rVV10, 5.67 (9.1%) in optB88-vdW and 4.88 (7.8%) in RPBE. So rev-vdW-DF2 missed our pass mark (the same).", "Against 15 barriers of small molecules on Ru, Rh, Ir and NiAl, derived from measurements (three are those of functionals that match molecular beams, one of them RPBE), the mean absolute error was 0.41 eV (46% of the mean size) in rev-vdW-DF2, 0.50 (55%) in r²SCAN+rVV10, 0.35 (39%) in optB88-vdW and 0.16 (18%) in RPBE. On average rev-vdW-DF2 put the 7 from the gas 0.56 eV (77%) too low, the 5 splittings on the surface 0.29 eV (31%) too low and the 3 recombinations 0.28 eV (22%) too high. In rev-vdW-DF2, 29 differences between them of over 0.2 eV (0.87 on average) were 58% off, and 86% had the right sign. So rev-vdW-DF2 missed our pass mark (0.2 eV and 25%, with differences under 50% off and 85% right in sign). RPBE met it. Trends between faces are barely tested. No measured case had a halogen, a precursor or a large ligand, or was on Mo or a silicide.", "Against 9 binding energies of H, O and small molecules on Ru, Rh and Ir, derived from measurements, the mean absolute error was 0.33 eV (29% of the mean size) in rev-vdW-DF2, 0.49 (43%) in r²SCAN+rVV10, 0.33 (29%) in optB88-vdW and 0.29 (25%) in RPBE. In rev-vdW-DF2, all of them were too strong. RPBE's error is mostly that of NH₃ and two alkanes, which it binds too weakly or not at all. In rev-vdW-DF2, 7 differences between them of over 0.2 eV (0.61 on average) were 25% off, and 100% had the right sign. So rev-vdW-DF2 missed our pass mark (0.2 eV and 25%, with differences under 50% off and 85% right in sign). Trends between faces are barely tested. No measured case had a halogen, a precursor or a large ligand, or was on Mo or a compound."], "this_network": {"fragments": 67, "steps": {"with a saddle": 95, "with no saddle on their lowest proposed path": 3, "with an estimated top": 3}, "layers": 16}, "how_steps_are_given": "Each functional's list is the reaction energy and the barrier (electronic, in eV), and log10 of the rate constant per second at 200, 300 and 400 °C. All are for the bare face, and count from reactants that lie apart, so crowding changes them. A rate is the constant times each reactant's coverage, and a landing's is for one site at its dose's pressure. The bonds and the prefactor are rev-vdW-DF2's, and the prefactor goes with the electronic barrier at 300 °C. The lists of fastest steps rank only scissions, chosen transfers and desorption, and not additions or most other reverse steps, which may be faster.", "cycle": {"simulation": "rev-vdW-DF2's at 50 °C", "outcome": "unlimited growth, off the film's composition", "its last cycle's balance for each Ni atom, to two figures, without traces but with side reactions, which an endless supply of gas can make huge": "Ni(Me-amd)2(g) + 0.67 Si3H8(g) → NiSi2(s) + 2 CH3NC(CH3)NCH2(g) + 3.7 H2(g)", "doubt": "For its gases to leave at 50 °C, the model's crowding has to weaken their binding: CH3NC(CH3)NCH2's by at least 1.4 eV. On a real face they may stay, or react in another way.", "route": "One closed route along that cycle's net flows, for one unit of NiSi2. Others run beside it, so its net reaction needn't be the balance.", "net": {"reaction": "Ni(Me-amd)2(g) + 2/3 Si3H8(g) → NiSi2(s) + 2 CH3NC(CH3)NCH2(g) + 11/3 H2(g)", "electronic energy, and free energy at 200, 300 and 400 °C with each gas at 1 bar, in eV": {"rev-vdW-DF2": [0.3, -2.39, -2.86, -3.33], "r²SCAN+rVV10": [0.59, -2.1, -2.57, -3.05], "optB88-vdW": [0.6, -2.09, -2.56, -3.04], "RPBE": [0.38, -2.3, -2.77, -3.25]}, "agreement": "The functionals agree on the sign at 300 °C, where they differ by up to 0.30 eV, or 11% of its mean size.", "by_other_methods": {"about": "Enthalpy at 298 K, partly from measurement. The gases and the solid's free atoms are in each method, in Gaussians, with rev-vdW-DF2's vibrations. The atoms condense by their elements' measured enthalpies of sublimation (CRC Handbook, 2000), and a compound forms from its elements in rev-vdW-DF2. It has no spin–orbit coupling, whose lowering of a heavy atom would put deposition further downhill. No rate or simulation uses it. Against the tabulated enthalpies of 12 reductions of gaseous halides and oxides by H₂, the mean absolute error was 0.46 eV (20% of the mean size) in ωB97M-V, 0.55 (23%) in ωB97M(2) and 0.35 (15%) in CCSD(T). So ωB97M-V missed our pass mark (0.5 eV and 15%). On the 26 reactions by which the slabs' methods were checked, the mean absolute error was 0.72 eV (21% of the mean size) in ωB97M-V, 0.85 (25%) in ωB97M(2) and 0.32 (9.4%) in CCSD(T). On the 3 that burn ligands, the mean absolute error was 1.68 eV (2.7% of the mean size) in ωB97M-V, 1.68 (2.7%) in ωB97M(2) and 0.32 (2.1%) in CCSD(T) (on the 1 that gave a value). No scored case had Rh or Ir. The double hybrid ωB97M(2) can break down on Ni and Co complexes: it gives 4.0 eV for Ni(CO)4 → Ni + 4 CO, over twice CCSD(T)'s 1.9. No scored case had Co.", "enthalpy_at_25_°C_eV": {"CCSD(T)": 0.06, "ωB97M-V": -0.2, "ωB97M(2)": 0.65}}}, "doses": [{"dose": "Ni(Me-amd)2", "sum": "1/3 NiSi2(s) + Ni(Me-amd)2(g) → 2/3 Ni2Si(s) + 2 CH3NC(CH3)NCH2(g) + H2(g)", "steps": [{"step": "Ni(Me-amd)2(g) → Ni(Me-amd)2*", "rev-vdW-DF2": [-4.35, 0.0, 3.7, 3.7, 3.7], "r²SCAN+rVV10": [-4.62, 0.0, 3.7, 3.7, 3.7], "optB88-vdW": [-4.39, 0.0, 3.7, 3.7, 3.7], "RPBE": [-1.92, 0.0, 3.7, 3.7, 3.7]}, {"step": "Ni(Me-amd)2* → Ni(Me-amd)* + Me-amd*", "note": "Its lowest proposed path had no saddle. Any further barrier is the height of a pose on that path over the lowest one.", "rev-vdW-DF2": [-0.32, 0.0, 13.0, 13.1, 13.0], "r²SCAN+rVV10": [-0.47, 0.0, 13.0, 13.1, 13.1], "optB88-vdW": [-0.27, 0.0, 13.0, 13.1, 13.1], "RPBE": [-0.55, 0.0, 13.0, 13.1, 13.1], "log10_prefactor": 13.1}, {"step": "Ni(Me-amd)* → Ni* + Me-amd*", "rev-vdW-DF2": [0.11, 0.4, 8.8, 9.5, 10.0], "r²SCAN+rVV10": [0.2, 0.48, 7.9, 8.8, 9.4], "optB88-vdW": [0.05, 0.36, 9.2, 9.8, 10.3], "RPBE": [0.02, 0.26, 10.3, 10.7, 11.1], "bonds_at_the_saddle": "Ni–N 2.76 Å", "log10_prefactor": 13.0}, {"step": "Me-amd* → CH3NC(CH3)NCH2* + H*", "times": "2", "rev-vdW-DF2": [0.19, 0.84, 5.5, 6.8, 7.8], "r²SCAN+rVV10": [0.16, 0.83, 5.7, 7.0, 7.9], "optB88-vdW": [0.27, 0.96, 4.3, 5.8, 6.9], "RPBE": [0.27, 0.94, 4.5, 6.0, 7.1], "bonds_at_the_saddle": "C–H 1.55 Å", "log10_prefactor": 14.2}, {"step": "CH3NC(CH3)NCH2* → CH3NC(CH3)NCH2(g)", "times": "2", "rev-vdW-DF2": [2.77, 2.77, -9.8, -4.9, -1.4], "r²SCAN+rVV10": [3.11, 3.11, -13.5, -7.9, -4.0], "optB88-vdW": [2.75, 2.75, -9.6, -4.7, -1.3], "RPBE": [1.47, 1.47, 4.0, 6.5, 8.3], "log10_prefactor": 19.4}, {"step": "2 H* → H2*", "rev-vdW-DF2": [-0.04, 0.4, 9.3, 10.1, 10.7], "r²SCAN+rVV10": [-0.05, 0.37, 9.7, 10.4, 10.9], "optB88-vdW": [-0.09, 0.4, 9.4, 10.2, 10.7], "RPBE": [-0.01, 0.47, 8.7, 9.6, 10.2], "bonds_at_the_saddle": "H–H 1.59 Å", "log10_prefactor": 13.7}, {"step": "H2* → H2(g)", "rev-vdW-DF2": [0.58, 0.58, 9.0, 9.9, 10.6], "r²SCAN+rVV10": [0.73, 0.73, 7.4, 8.6, 9.5], "optB88-vdW": [0.52, 0.52, 9.7, 10.5, 11.1], "RPBE": [0.37, 0.37, 11.2, 11.7, 12.1], "log10_prefactor": 15.0}, {"step": "Ni* → Ni(s)", "reaction_energy_eV": {"rev-vdW-DF2": -0.06, "r²SCAN+rVV10": -0.2, "optB88-vdW": -0.02, "RPBE": 0.08}}, {"step": "2/3 NiSi2(s) → 1/3 Ni2Si(s) + Si*", "times": "2", "reaction_energy_eV": {"rev-vdW-DF2": -0.32, "r²SCAN+rVV10": -0.2, "optB88-vdW": -0.32, "RPBE": -0.39}}, {"step": "1/2 Ni(s) + Si* → 1/2 NiSi2(s)", "times": "2", "reaction_energy_eV": {"rev-vdW-DF2": -0.05, "r²SCAN+rVV10": -0.16, "optB88-vdW": -0.03, "RPBE": 0.04}}]}, {"dose": "Si3H8", "sum": "2/3 Ni2Si(s) + 2/3 Si3H8(g) → 4/3 NiSi2(s) + 8/3 H2(g)", "steps": [{"step": "Si3H8(g) → Si3H8*", "times": "2/3", "rev-vdW-DF2": [-3.5, 0.0, 4.9, 4.9, 4.8], "r²SCAN+rVV10": [-3.94, 0.0, 4.9, 4.9, 4.8], "optB88-vdW": [-3.22, 0.0, 4.9, 4.9, 4.8], "RPBE": [-2.22, 0.0, 4.9, 4.9, 4.8]}, {"step": "Si3H8* → SiH3SiH2SiH2* + H*, with no saddle by assumption", "times": "2/3", "note": "Many starts of Si3H8* fell apart as they relaxed on the learned potential PET-MAD, so the simulation lets it split and rejoin with no saddle, beside any path that has one. DFT didn't test that.", "reaction_energy_eV": {"rev-vdW-DF2": -0.68, "r²SCAN+rVV10": -0.74, "optB88-vdW": -0.48, "RPBE": -0.65}}, {"step": "SiH3SiH2SiH2* → SiH2SiH2* + SiH3*", "times": "2/3", "rev-vdW-DF2": [-0.64, 0.18, 10.9, 11.2, 11.4], "r²SCAN+rVV10": [-0.84, 0.11, 11.6, 11.8, 11.9], "optB88-vdW": [-0.59, 0.23, 10.3, 10.7, 11.0], "RPBE": [-0.49, 0.28, 9.8, 10.3, 10.6], "bonds_at_the_saddle": "Si–Si 3.46 Å", "log10_prefactor": 12.7}, {"step": "SiH2SiH2* → 2 SiH2*", "times": "2/3", "rev-vdW-DF2": [0.06, 0.53, 7.5, 8.4, 9.1], "r²SCAN+rVV10": [-0.06, 0.48, 7.9, 8.8, 9.4], "optB88-vdW": [0.18, 0.58, 7.0, 8.0, 8.8], "RPBE": [0.16, 0.58, 7.0, 8.0, 8.8], "bonds_at_the_saddle": "Si–Si 2.90 Å", "log10_prefactor": 13.1}, {"step": "SiH3* → SiH2* + H*", "times": "2/3", "rev-vdW-DF2": [0.37, 0.37, 9.9, 10.5, 11.0], "r²SCAN+rVV10": [0.43, 0.43, 9.4, 10.1, 10.7], "optB88-vdW": [0.39, 0.41, 9.6, 10.3, 10.8], "RPBE": [0.35, 0.37, 9.9, 10.5, 11.0], "bonds_at_the_saddle": "Si–H 2.37 Å", "log10_prefactor": 13.8}, {"step": "SiH2* → SiH* + H*", "times": "2", "rev-vdW-DF2": [0.03, 0.34, 10.3, 10.8, 11.2], "r²SCAN+rVV10": [0.02, 0.41, 9.5, 10.2, 10.7], "optB88-vdW": [0.06, 0.37, 9.9, 10.5, 10.9], "RPBE": [-0.06, 0.3, 10.6, 11.1, 11.5], "bonds_at_the_saddle": "Si–H 2.30 Å", "log10_prefactor": 13.8}, {"step": "SiH* → Si* + H*", "times": "2", "rev-vdW-DF2": [-0.02, 0.22, 11.4, 11.7, 12.0], "r²SCAN+rVV10": [0.17, 0.29, 10.7, 11.1, 11.5], "optB88-vdW": [0.01, 0.29, 10.7, 11.2, 11.5], "RPBE": [-0.05, 0.37, 9.9, 10.5, 10.9], "bonds_at_the_saddle": "Si–H 1.91 Å", "log10_prefactor": 13.7}, {"step": "1/3 Ni2Si(s) + Si* → 2/3 NiSi2(s)", "times": "2", "reaction_energy_eV": {"rev-vdW-DF2": 0.32, "r²SCAN+rVV10": 0.2, "optB88-vdW": 0.32, "RPBE": 0.39}}, {"step": "2 H* → H2*", "times": "8/3", "values": "as above"}, {"step": "H2* → H2(g)", "times": "8/3", "values": "as above"}]}]}, "competing_reactions": {"fastest_steps_of_each_reactant_and_ligand": {"Ni(Me-amd)2*": [{"step": "Ni(Me-amd)2* → Ni(Me-amd)* + Me-amd*", "values": "as above"}, {"step": "Ni(Me-amd)2* → Ni(CH3NC(CH3)NCH2)(Me-amd)* + H*", "rev-vdW-DF2": [0.15, 0.77, 5.9, 7.1, 7.9], "r²SCAN+rVV10": [-0.01, 0.77, 5.9, 7.1, 8.0], "optB88-vdW": [0.25, 0.86, 4.9, 6.3, 7.3], "RPBE": [0.19, 0.98, 3.6, 5.2, 6.3], "bonds_at_the_saddle": "C–H 1.74 Å", "log10_prefactor": 13.9}, {"step": "Ni(Me-amd)2* + H* → Ni(Me-amd)* + HMe-amd*", "note": "Its top is the highest of several saddles.", "rev-vdW-DF2": [-0.4, 0.89, 4.0, 5.6, 6.8], "r²SCAN+rVV10": [-0.53, 0.89, 4.0, 5.6, 6.8], "optB88-vdW": [-0.36, 0.88, 4.1, 5.7, 6.8], "RPBE": [-0.63, 0.76, 5.4, 6.7, 7.7], "bonds_at_the_saddle": "Ni–N 1.96 Å, N–H 1.43 Å", "log10_prefactor": 13.5}, {"step": "Ni(Me-amd)2* → Ni(Me-amd)2(g)", "rev-vdW-DF2": [4.35, 4.35, -24.0, -16.1, -10.6], "r²SCAN+rVV10": [4.62, 4.62, -26.9, -18.5, -12.6], "optB88-vdW": [4.39, 4.39, -24.4, -16.4, -10.8], "RPBE": [1.92, 1.92, 2.0, 5.3, 7.7], "log10_prefactor": 22.2}], "Si3H8*": [{"step": "Si3H8* → SiH3SiH2* + SiH3*", "note": "Its lowest proposed path had no saddle. Any further barrier is the height of a pose on that path over the lowest one.", "rev-vdW-DF2": [-1.29, 0.0, 13.0, 13.1, 13.1], "r²SCAN+rVV10": [-1.56, 0.0, 13.0, 13.1, 13.1], "optB88-vdW": [-1.07, 0.0, 13.0, 13.1, 13.1], "RPBE": [-1.13, 0.0, 13.0, 13.1, 13.1], "log10_prefactor": 13.1}, {"step": "Si3H8* → SiH3SiH2SiH2* + H*", "rev-vdW-DF2": [-0.68, 0.02, 13.0, 13.1, 13.1], "r²SCAN+rVV10": [-0.74, 0.02, 13.0, 13.1, 13.1], "optB88-vdW": [-0.48, 0.03, 12.9, 13.0, 13.0], "RPBE": [-0.65, 0.03, 13.0, 13.0, 13.0], "bonds_at_the_saddle": "Si–H 2.10 Å", "log10_prefactor": 13.3}, {"step": "Si3H8* → SiH3SiHSiH3* + H*", "rev-vdW-DF2": [-0.78, 0.49, 8.8, 9.7, 10.3], "r²SCAN+rVV10": [-0.99, 0.52, 8.5, 9.4, 10.1], "optB88-vdW": [-0.46, 0.48, 8.9, 9.8, 10.4], "RPBE": [-0.66, 0.29, 10.9, 11.4, 11.8], "bonds_at_the_saddle": "Si–H 2.59 Å", "log10_prefactor": 14.0}, {"step": "Si3H8* → Si3H8(g)", "rev-vdW-DF2": [3.5, 3.5, -18.2, -11.7, -7.2], "r²SCAN+rVV10": [3.94, 3.94, -22.9, -15.6, -10.5], "optB88-vdW": [3.22, 3.22, -15.2, -9.2, -5.1], "RPBE": [2.22, 2.22, -4.6, -0.5, 2.4], "log10_prefactor": 19.0}], "Me-amd*": [{"step": "Me-amd* → CH3NC(CH3)NCH2* + H*", "values": "as above"}]}, "the_precursor_alone": {"about": "One dose and purge of the precursor on the clean face at 400 °C, in rev-vdW-DF2's simulation.", "gases_given_off_less_taken_up_per_nm2": {"H2(g)": 240000, "CH3NC(CH3)NCH2(g)": 210000, "Ni(Me-amd)2(g)": -130000, "HCN(g)": 110000, "C2H2(g)": 53000, "C2H4(g)": 2600, "HMe-amd(g)": 32}, "left_on_each_nm2": {"C2*": 3.9, "Ni*": 3.9}, "one_of_its_routes": "Ni(Me-amd)2(g) → Ni(s) + 2 CH3NC(CH3)NCH2(g) + H2(g)", "steps": [{"step": "Ni(Me-amd)2(g) → Ni(Me-amd)2*", "values": "as above"}, {"step": "Ni(Me-amd)2* → Ni(Me-amd)* + Me-amd*", "values": "as above"}, {"step": "Ni(Me-amd)* → Ni* + Me-amd*", "values": "as above"}, {"step": "Me-amd* → CH3NC(CH3)NCH2* + H*", "times": "2", "values": "as above"}, {"step": "CH3NC(CH3)NCH2* → CH3NC(CH3)NCH2(g)", "times": "2", "values": "as above"}, {"step": "2 H* → H2*", "values": "as above"}, {"step": "H2* → H2(g)", "values": "as above"}, {"step": "Ni* → Ni(s)", "values": "as above"}]}, "by_thermodynamics": {"about": "Each reactant's most favourable overall reaction by itself or with the film, whatever its rate, among the calculated solids and this network's gases, by rev-vdW-DF2's free energy at 300 °C.", "Ni(Me-amd)2": {"reaction": "15 Ni2Si(s) + Ni(Me-amd)2(g) → Ni31Si12(s) + Si3N4(s) + 7/2 C(s) + 9/2 CH4(g)", "electronic energy, and free energy at 200, 300 and 400 °C with each gas at 1 bar, in eV": {"rev-vdW-DF2": [-8.43, -10.27, -10.58, -10.87], "r²SCAN+rVV10": [-9.16, -11.0, -11.3, -11.6], "optB88-vdW": [-9.36, -11.19, -11.5, -11.8], "RPBE": [-7.14, -8.97, -9.28, -9.58]}, "agreement": "The functionals agree on the sign at 300 °C, where they differ by up to 2.22 eV, or 21% of its mean size."}, "Si3H8": {"reaction": "3 Ni2Si(s) + Si3H8(g) → 6 NiSi(s) + 4 H2(g)", "electronic energy, and free energy at 200, 300 and 400 °C with each gas at 1 bar, in eV": {"rev-vdW-DF2": [-1.95, -3.32, -3.57, -3.83], "r²SCAN+rVV10": [-1.71, -3.09, -3.33, -3.59], "optB88-vdW": [-1.64, -3.01, -3.25, -3.51], "RPBE": [-1.15, -2.53, -2.77, -3.03]}, "agreement": "The functionals agree on the sign at 300 °C, where they differ by up to 0.80 eV, or 25% of its mean size."}}, "decomposition_in_the_gas": {"method": "Single points in Gaussian bases in our DFT code, on PBE0-D3(BJ) structures, for the single steps that a search with the learned potential OrbMol-v2 found likeliest. Saddles have transition-state theory's rates, and bonds that break without one a ceiling, from rejoining at every collision. The rates are for 10 Pa of the vapour in 100 Pa of N2, and are forward ones alone, so less is lost where the products rejoin. Surfaces, chains and routes of several steps aren't counted, and can be far faster. Against 5 measured rates of silanes' and aluminium alkyls' eliminations at high pressure, the rates were off by a mean factor of 18.1 in ωB97M-V, 19.8 in PBE0-D3(BJ) and 86.0 in r²SCAN-D4. As free-energy barriers, in ωB97M-V, 8 differences between them of over 0.2 eV (0.68 on average) were 29% off, and 100% had the right sign. So ωB97M-V missed our pass mark (tenfold, with differences under 50% off and 85% right in sign). No transition metal's rate was checked, nor the slowing at low pressure. These rates aren't in the simulation.", "Ni(Me-amd)2": {"fastest_at_400_°C": "Ni(Me-amd)2 → NiH(Me-amd) + CH3NC(CH3)NCH2", "doubts": ["Some of these results are doubtful; see the notes after them."], "log10 of a ceiling on the calculated channels' forward rate per second at 200, 300 and 400 °C": {"ωB97M-V": [-7.4, -2.3, 1.3], "PBE0-D3(BJ)": [-8.8, -3.4, 0.4], "r²SCAN-D4": [-7.5, -3.5, -0.3], "ωB97M(2)": [-10.5, -4.7, -1.8], "CCSD(T)": [-9.3, -5.1, -1.8]}, "notes_on_the_results": {"doubts": ["The fastest channel, Ni(Me-amd)2 → NiH(Me-amd) + CH3NC(CH3)NCH2, needs a change of spin, so its real rate may be lower by many powers of ten.", "ωB97M-V's energy of Ni(Me-amd)2 → NiH(Me-amd) + CH3NC(CH3)NCH2 is 43 kJ/mol below CCSD(T)'s 326 (both electronic), so the main value is unsure.", "The energy of Ni(Me-amd)2 → NiH(Me-amd) + CH3NC(CH3)NCH2 by ωB97M(2) lies 43 kJ/mol outside the other functionals' 283 to 305 (all electronic). Either side may be wrong."]}}, "Si3H8": {"fastest_at_400_°C": "Si3H8 → SiH3SiH + SiH4", "log10 of a ceiling on the calculated channels' forward rate per second at 200, 300 and 400 °C": {"ωB97M-V": [-6.4, -2.3, 0.6], "PBE0-D3(BJ)": [-8.8, -4.2, -1.2], "r²SCAN-D4": [-8.9, -4.2, -1.1], "ωB97M(2)": [-6.9, -2.7, 0.2], "CCSD(T)": [-7.0, -2.7, 0.2]}}}}, "simulated_growth": {"about": "Simulated every 25 °C. Growth is the metal's atoms a nm² in the last cycle, and counts from 0.15. It's unlimited, as in chemical vapour deposition, if it's over 30 or if a dose of the precursor by itself still deposits over a quarter as much after 200 to 1,900 s of it, on the shared steps, which lack any traps or routes that this cycle's add. That deposit may then still be changing, by tenfold or more. What one reactant deposits otherwise is named at about that share, and etching is a net loss of the metal. Such rates assume an endless supply of gas. Self-limited growth needn't be saturated, since the cycle may clear the residues that stop a reactant by itself. A window is where growth is self-limited, the metal's share of the deposit is within 9 at.% of the film's, the precursor doesn't go on depositing with its residues, and no foreign solid is named. One is named only if it's favoured at the end of every dose (in unlimited growth, of the precursor's), among the elements and the incomplete set of compounds, nearly all binary, that were calculated. The face also has to hold over one atom a nm² of each of its foreign elements, even if only in whole ligands, so a solid may be favoured within a window too. Of several, the one that gains most for each of its atoms is named, though another may be more stable. All four functionals put every checked deposition from a halide, a carbonyl or RuO4 too far uphill, by about half of its enthalpy's mean size, so a lack of growth, or etching, may be false even where they agree.", "doubt": "Any metal from the precursor by itself grows at this compound face's rates, though it would soon cover the face, so such growth may be false. As the precursor lands, a ligand already lets go of much of its hold on the metal, so its binding includes that, and its first barriers aren't those of the whole molecule. Whether a search finds such a form is partly chance, and can make similar precursors' binding differ by over 2 eV. The precursor's carbon has no sink in the model's main runs, so any that stays shuts the face, and limits the growth by assumption. A lack of deposition by the precursor alone, or a window's upper end, is therefore no sign that it's stable. In the other limit, if its carbon can also become graphite with no barrier, which may be too easy, the precursor alone first goes on depositing at 50 °C in rev-vdW-DF2. Only bare C atoms and chains become graphite, so any other fragments can jam the face, and delay that by over 100 K. In rev-vdW-DF2 at 125 to 150 °C a dose converts or removes nearly all of the main solid in the one layer within reach, so with a deeper reach it might go on. Near or below the simulated amounts of Si*, DFT's layers rebuild the face or react, so their saturation is unsure, and a real face may go on reacting.", "rev-vdW-DF2": {"outcomes": {"50 to 75 °C": "unlimited growth, off the film's composition", "100 °C": "unlimited growth, off the film's composition, with solid Si3N4 favoured", "125 to 150 °C": "unlimited growth, off the film's composition, with solid Si3N4 favoured; a dose converts or removes nearly all of the main solid within reach, so the amounts may depend on that assumed depth", "175 °C": "unlimited growth, off the film's composition, with solid Si3N4 favoured", "200 to 650 °C": "unlimited growth, off the film's composition, with solid C favoured"}, "°C": [100, 150, 200, 250, 300, 350, 400], "Ni in a cycle": [560, 38000, 160000, 150000, 140000, 140000, 130000], "Si in a cycle": [1100, 75000, 310000, 300000, 290000, 280000, 270000], "Ni from the precursor alone, with no sink for its carbon": [930, 21000, 160000, 150000, 140000, 140000, 130000], "Ni from the precursor alone, if its residues can form solids, and its carbon graphite, with no barrier": [930, 38000, 160000, 150000, 140000, 140000, 130000], "still_changing_in_the_last_cycle": "75 °C", "C left in broken ligands by its first dose": [17, 12, 8.3, 8.5, 8.1, 7.8, 7.8]}, "r²SCAN+rVV10": {"outcomes": {"50 to 100 °C": "unlimited growth, off the film's composition", "125 °C": "unlimited growth, off the film's composition, with solid Si3N4 favoured", "150 to 175 °C": "unlimited growth, off the film's composition, with solid Si3N4 favoured; a dose converts or removes nearly all of the main solid within reach, so the amounts may depend on that assumed depth", "200 °C": "unlimited growth, off the film's composition, with solid Si3N4 favoured", "225 to 650 °C": "unlimited growth, off the film's composition, with solid C favoured"}, "°C": [100, 150, 200, 250, 300, 350, 400], "Ni in a cycle": [53, 510, 15000, 86000, 130000, 130000, 130000], "Si in a cycle": [110, 1000, 31000, 170000, 260000, 260000, 270000], "Ni from the precursor alone, with no sink for its carbon": [56, 170, 15000, 86000, 130000, 130000, 130000], "Ni from the precursor alone, if its residues can form solids, and its carbon graphite, with no barrier": [56, 280, 15000, 86000, 130000, 130000, 130000], "still_changing_in_the_last_cycle": "150 °C", "C left in broken ligands by its first dose": [16, 12, 8.1, 8.1, 8.8, 8.9, 8.5]}, "optB88-vdW": {"outcomes": {"50 to 100 °C": "unlimited growth, off the film's composition", "125 to 150 °C": "unlimited growth, off the film's composition, with solid Si3N4 favoured", "175 to 650 °C": "unlimited growth, off the film's composition, with solid C favoured"}, "°C": [100, 150, 200, 250, 300, 350, 400], "Ni in a cycle": [500, 8400, 76000, 150000, 140000, 140000, 130000], "Si in a cycle": [1000, 17000, 150000, 300000, 290000, 280000, 270000], "Ni from the precursor alone, with no sink for its carbon": [500, 8400, 76000, 150000, 140000, 140000, 130000], "Ni from the precursor alone, if its residues can form solids, and its carbon graphite, with no barrier": [500, 8400, 76000, 150000, 140000, 140000, 130000], "C left in broken ligands by its first dose": [18, 11, 5.0, 5.0, 4.6, 4.5, 4.6]}, "RPBE": {"outcomes": {"50 to 225 °C": "unlimited growth, off the film's composition", "250 to 275 °C": "unlimited growth, off the film's composition, with solid C favoured", "300 to 650 °C": "unlimited growth, off the film's composition"}, "°C": [100, 150, 200, 250, 300, 350, 400], "Ni in a cycle": [1900, 28000, 160000, 150000, 140000, 140000, 130000], "Si in a cycle": [3800, 56000, 320000, 300000, 290000, 280000, 240000], "Ni from the precursor alone, with no sink for its carbon": [1900, 28000, 160000, 150000, 140000, 140000, 130000], "Ni from the precursor alone, if its residues can form solids, and its carbon graphite, with no barrier": [1900, 28000, 160000, 150000, 140000, 140000, 130000], "C left in broken ligands by its first dose": [0.17, 0, 0, 0, 0, 0, 0]}, "rev-vdW-DF2, if every adsorbate crowds every other": {"50 to 650 °C": "no growth of Ni2Si"}}, "one_simulated_cycle": {"about": "Cycle 100 of rev-vdW-DF2's simulation at 50 °C, on each nm². Only the largest amounts are given.", "doses": [{"dose": "Ni(Me-amd)2", "gases_given_off_less_taken_up": {"CH3NC(CH3)NCH2(g)": 160, "Ni(Me-amd)2(g)": -84, "H2(g)": 83, "HMe-amd(g)": 0.018}, "left_after_its_purge": {"CH3NC(CH3)NCH2*": 4.0, "SiN(C(CH3)(NCH3))(CH3)*": 3.0, "Ni*": 2.0}, "change_in_solids": {"Ni(s)": 43, "Ni2Si(s)": 21, "NiSi2(s)": -5.0, "Ni3Si(s)": 0.32, "Ni31Si12(s)": 0.074}}, {"dose": "Si3H8", "gases_given_off_less_taken_up": {"H2(g)": 230, "Si3H8(g)": -56, "CH3NC(CH3)NCH2(g)": 3.0}, "left_after_its_purge": {"Si*": 15, "CH3NC(CH3)NCH2*": 3.9, "SiH3SiH2*": 0.067}, "change_in_solids": {"NiSi2(s)": 89, "Ni(s)": -43, "Ni2Si(s)": -21, "Ni3Si(s)": -0.32, "Ni31Si12(s)": -0.074}}]}, "simulated_window_up_to_400_°C": {"rev-vdW-DF2": "none", "r²SCAN+rVV10": "none", "optB88-vdW": "none", "RPBE": "none", "agreement": "No functional has one.", "rev-vdW-DF2, if every adsorbate crowds every other": "none"}}